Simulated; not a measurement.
{"material": "Er on AlP(110)", "family": "semiconductors under one contact", "design": {"semiconductor": "AlP", "face": "(110)", "contact": "Er"}, "name": "Er on AlP(110)", "semiconductor": "AlP", "semiconductor_face": "(110)", "contact": "Er", "contact_structure": "hcp", "contact_space_group": "P6_3/mmc", "spin": "none, so any magnetic order is left out", "terminating_element": null, "segregated_element": null, "method": "Periodic cells of alternating semiconductor and contact, each with two interfaces and its own orientation of the contact, which takes the strain. The learned potential PET-MAD chose each cell's endings and arrangement. Our DFT code then relaxed all but the semiconductor's middle in r²SCAN (PAW, 480 eV). A barrier joins r²SCAN's Fermi level to the bulk's HSE06 band edges through the electrostatic potential in that middle, with spin–orbit coupling in the valence edge. It and the interface energy are means of the cell's two interfaces. The interface energy is against the bulk semiconductor and the strained contact, whose strain energy is the learned potential's, at the chemical potentials given, which are in the middle of any range that is left free, and against the pure element for any added atoms. That with no reservoir has each cell at the potentials that favour it least, of those that the two crystals allow. A relaxation has settled once its forces are under 0.12 eV/Å and the next step promises under 0.03 eV, or once they are under 0.35 eV/Å and two steps have gained under 0.03 eV.", "check_against_measurements": {"summary": "The calculated electron barriers were compared with 84 published values, for cleanly laid metals and a few silicides on 16 semiconductors, and their difference between two semiconductors under one contact was 0.42 eV off (root mean square), or 0.38 eV without two partly finished cases. Diamond, SiC, GaN and ZnO were then set aside, as their barriers had been 0.6 to 1.2 eV off in separate checks of changing the contact, and on the other eleven it was 0.30 eV off, against 0.58 eV for predicting none, with barriers that were 0.16 eV too low on average, and nearly 0.4 eV on ZnS, ZnTe and CdTe. The difference between two contacts on one III–V crystal was worse than predicting none, and so was that between two nitrides or other such compounds on Si or Ge. On Ge, counting a later comparison, six of the seven contacts that were calculated under 0.35 eV measure 0.49 to 0.60. The ordered alloys, InAs, GaSb, AlSb, AlP, BP, BAs, BeTe, CdSe, the polar faces of CdS, compound contacts on any of these but Si and Ge, hole barriers, interface energies and the effect of changing the face are unchecked.", "properties": {"electron barrier": {"bar": "missed, with an error in a change of 0.42 eV, against a bar of 0.40 and 1.50 for predicting no change, once two partly finished cases are counted", "least_change_taken_as_resolved": "0.45 eV"}}, "failed": {"a barrier's change between two contacts on one III–V crystal": "an error in a change of 0.22 eV, against a bar of 0.40 and 0.17 for predicting no change", "a barrier's change between two nitrides or other such compounds on Si or Ge": "an error in a change of 0.36 eV, against a bar of 0.40 and 0.26 for predicting no change"}}, "known_limit": "Where our DFT code holds a lanthanide's 4f shell in the core, it uses pslibrary's PAW files with an added f projector. That projector was set by agreement with VASP, so a repeat in VASP isn't wholly independent.", "notes": ["the 4f electrons of Er are held in the core, as for a trivalent atom", "every interface is clean and at 0 K; the search lets the outer 3 to 4 Å of each crystal mix, which for a reactive metal can take up most or all of the contact, as that may be only 11 Å thick", "the search is short and can miss the lowest arrangement, and the barriers have no image lowering or band bending", "the k-mesh is shifted to leave out the zone's centre, so states at a band's very edge aren't sampled; a negative barrier means that the Fermi level lies in the band, and its size is rough", "VASP supplied the band edges' small steps from the k-mesh to the true extrema, and the spin–orbit shift", "the learned potential was given Y in place of Er"], "caution": "Some of these results are doubtful; see the notes after them.", "electron_barrier_eV": 0.24, "hole_barrier_eV": 2.02, "hse06_band_gap_eV": 2.26, "interface_energy_J_per_m2": -1.51, "interface_energy_with_no_reservoir_J_per_m2": -1.12, "values_are": "means over the cells", "cells_without_a_result": 0, "barrier_standard_error_eV": 0.14, "barrier_standard_error_is": "from the 0.14 eV by which such a contact's cells usually scatter", "chemical_potentials_against_the_elements_eV": {"Al": -0.75, "P": -0.75, "Er": 0.0}, "cells": [{"contact_face": "(0001)", "contact_strains_percent": [2.2, -6.8], "area_angstrom2": 105.9, "formula": "Al62Er52P69", "electron_barrier_eV": 0.24, "hole_barrier_eV": 2.02, "interface_energy_J_per_m2": -1.51, "depth_of_the_deepest_atom_whose_bonding_differs_from_the_bulks_angstrom": 3.8, "k_mesh": [4, 2, 1], "largest_force_eV_per_angstrom": 0.131, "relaxation_settled": true, "thickest_mixed_layer_angstrom": 6.9, "contact_atoms": 52, "contact_atoms_over_3.6_angstrom_from_the_semiconductors": 9, "structure_from_the_learned_potential": {"lattice_angstrom": [[-7.738, 5.472, 0.0], [-3.869, -10.944, 0.0], [2.717, -1.504, 40.087]], "species": ["P", "Er", "Er", "Er", "Er", "Er", "Er", "Er", "Er", "Er", "Er", "P", "Al", "Al", "P", "Er", "Er", "Er", "Er", "Er", "P", "Er", "Er", "P", "Er", "Er", "Er", "Er", "Al", "Al", "P", "Al", "P", "P", "Al", "P", "Al", "P", "P", "P", "P", "Al", "P", "Al", "P", "Al", "Al", "Al", "Al", "Al", "Al", "Al", "Al", "P", "P", "P", "P", "P", "Al", "P", "Al", "P", "Al", "P", "Al", "P", "Al", "P", "Al", "P", "Al", "P", "Al", "P", "Al", "P", "Al", "P", "Al", "P", "Al", "P", "Al", "P", "Al", "P", "Al", "P", "Al", "P", "Al", "P", "Al", "P", "Al", "P", "Al", "P", "Al", "P", "Al", "P", "Al", "P", "Al", "P", "Al", "P", "Al", "P", "Al", "P", "Al", "P", "Al", "P", "Al", "P", "Al", "P", "Al", "P", "Al", "P", "Al", "P", "Al", "P", "P", "P", "P", "P", "Al", "P", "Al", "Al", "Al", "Al", "Al", "Al", "Al", "Al", "P", "P", "P", "P", "Er", "Er", "Er", "P", "P", "P", "Er", "Er", "Er", "Er", "Er", "Er", "Er", "Er", "Al", "P", "P", "Er", "Er", "Er", "Er", "Er", "Er", "Er", "Er", "Er", "Er", "Er", "Er", "Er", "Er", "Er", "Er", "Er", "Er", "Er", "Er"], "cartesian_positions_angstrom": [[-3.303, -5.839, -19.366], [-3.814, 1.793, -18.072], [-9.59, -2.642, -18.441], [-8.117, -5.779, -18.256], [-5.427, -3.858, -17.756], [-2.769, -1.544, -18.292], [-4.942, -7.148, -17.56], [-7.166, 2.975, -17.964], [-0.594, 0.611, -17.078], [-6.179, -0.41, -17.448], [-2.046, -4.839, -17.058], [-6.213, -8.676, -15.452], [-3.405, -0.055, -15.594], [-9.762, -5.41, -15.622], [-7.57, 1.142, -15.498], [-8.131, -2.584, -15.527], [-5.182, 2.601, -15.078], [-6.791, -5.876, -15.015], [-3.639, -8.084, -14.338], [-0.662, -1.814, -14.445], [-4.1, -5.392, -15.275], [-4.173, -2.773, -14.354], [-5.956, -0.157, -13.624], [-6.775, -3.534, -13.373], [-1.797, -5.146, -13.486], [-2.688, 1.253, -12.724], [-9.614, -5.268, -12.662], [-5.506, -5.536, -12.106], [-8.949, -2.391, -12.592], [-5.911, 2.493, -11.889], [-7.71, -7.099, -11.898], [-2.14, -2.655, -11.743], [-7.829, 4.124, -11.692], [-3.99, -1.141, -11.716], [-3.846, -8.812, -11.397], [-7.618, -0.784, -11.557], [-5.976, -2.433, -11.378], [-3.194, -6.587, -11.539], [-9.756, -4.221, -9.82], [-1.844, 1.353, -9.802], [-1.927, -3.868, -9.637], [-7.784, 5.264, -9.591], [-5.772, 1.509, -9.664], [-7.816, -5.643, -9.791], [-5.825, -4.152, -9.701], [-3.903, 0.055, -9.657], [-7.745, 0.23, -9.5], [-3.678, -5.395, -9.557], [-9.661, -2.792, -7.834], [-5.784, -8.237, -7.814], [-5.815, -2.719, -7.727], [-5.769, 2.754, -7.684], [-1.955, -2.666, -7.642], [-3.89, -1.322, -7.736], [-7.72, 4.062, -7.616], [-7.763, -1.369, -7.755], [-7.704, -6.842, -7.767], [-3.844, -6.872, -7.748], [-3.876, 0.018, -5.774], [-5.791, -4.106, -5.824], [-7.724, -5.47, -5.806], [-5.812, 1.354, -5.793], [-7.728, 5.508, -5.761], [-1.946, -4.124, -5.797], [-3.864, -5.494, -5.792], [-1.937, 1.383, -5.84], [-7.75, -0.015, -5.785], [-9.651, -4.095, -5.847], [-5.804, -8.208, -3.869], [-3.869, -1.368, -3.869], [-5.804, -2.736, -3.869], [-7.738, -6.84, -3.869], [-9.673, -2.736, -3.869], [-7.738, 4.104, -3.869], [-1.935, -2.736, -3.869], [-3.869, -6.84, -3.869], [-5.804, 2.736, -3.869], [-7.738, -1.368, -3.869], [-3.869, -5.472, -1.935], [-1.935, 1.368, -1.935], [-3.869, 0.0, -1.935], [-5.804, -4.104, -1.935], [-7.738, 0.0, -1.935], [-9.673, -4.104, -1.935], [-7.738, 5.472, -1.935], [-1.935, -4.104, -1.935], [-7.738, -5.472, -1.935], [-5.804, 1.368, -1.935], [-1.935, -2.736, 0.0], [-3.869, -6.84, 0.0], [-5.804, -8.208, 0.0], [-3.869, -1.368, 0.0], [-5.804, 2.736, 0.0], [-7.738, -1.368, 0.0], [-9.673, -2.736, 0.0], [-7.738, 4.104, 0.0], [-5.804, -2.736, 0.0], [-7.738, -6.84, 0.0], [-7.738, 5.472, 1.935], [-1.935, -4.104, 1.935], [-3.869, -5.472, 1.935], [-1.935, 1.368, 1.935], [-7.738, -5.472, 1.935], [-5.804, 1.368, 1.935], [-7.738, 0.0, 1.935], [-9.673, -4.104, 1.935], [-3.869, 0.0, 1.935], [-5.804, -4.104, 1.935], [-9.673, -2.736, 3.869], [-7.738, 4.104, 3.869], [-1.935, -2.736, 3.869], [-3.869, -6.84, 3.869], [-5.804, -2.736, 3.869], [-7.738, -6.84, 3.869], [-5.804, 2.736, 3.869], [-7.738, -1.368, 3.869], [-5.804, -8.208, 3.869], [-3.869, -1.368, 3.869], [-7.738, 0.018, 5.792], [-9.651, -4.141, 5.846], [-7.741, 5.466, 5.786], [-1.907, -4.052, 5.848], [-3.912, -0.047, 5.841], [-5.839, -4.127, 5.796], [-7.731, -5.55, 5.837], [-5.817, 1.378, 5.819], [-3.845, -5.385, 5.716], [-1.964, 1.311, 5.739], [-3.822, -6.759, 7.584], [-7.723, -1.307, 7.755], [-3.916, -1.327, 7.844], [-7.651, -6.997, 7.841], [-9.643, -2.654, 7.707], [-7.786, 4.191, 7.861], [-5.831, -2.787, 7.708], [-5.552, -8.344, 7.662], [-5.82, 2.7, 7.776], [-2.063, -2.746, 7.828], [-4.21, -10.082, 9.206], [-8.072, -5.448, 9.6], [-7.969, 0.062, 9.71], [-4.078, -5.809, 9.701], [-5.943, 1.361, 9.772], [-9.773, -3.744, 9.776], [-2.178, -4.006, 9.967], [-5.982, -4.092, 9.786], [-5.112, -1.321, 10.378], [-3.239, 2.044, 10.322], [-7.801, 3.31, 10.494], [-1.082, 0.315, 11.362], [-8.768, -6.788, 11.475], [-7.368, -0.894, 11.799], [-3.705, -8.142, 11.983], [-7.884, -3.565, 12.184], [-4.496, -4.346, 12.192], [-5.797, 1.444, 12.726], [-2.744, -0.349, 13.372], [-10.565, -5.784, 13.321], [-9.279, 0.326, 13.146], [-6.898, -7.029, 13.464], [-5.475, -1.714, 13.479], [-3.164, -3.048, 14.351], [-4.183, -6.372, 14.201], [-9.91, -2.796, 15.276], [-6.095, -4.126, 15.239], [-8.16, 2.774, 15.482], [-4.264, 1.699, 15.838], [-7.137, -0.53, 16.008], [-3.977, -1.63, 16.6], [-2.773, -5.052, 16.376], [-8.988, -6.064, 16.421], [-0.758, 0.474, 16.534], [-5.57, -7.11, 16.726], [-7.81, -3.274, 18.272], [-4.632, -4.545, 19.167], [-8.737, 0.32, 19.194], [-7.601, -6.642, 19.594], [-3.236, -7.712, 19.064], [-6.182, 2.211, 18.534], [-2.675, 1.281, 19.044], [-10.59, -5.487, 19.66], [-5.55, -1.055, 19.791], [-1.856, -1.947, 19.152]]}, "structure_relaxed_in_r2scan": {"lattice_angstrom": [[-7.738, 5.472, 0.0], [-3.869, -10.944, 0.0], [2.542, -1.497, 39.265]], "species": ["P", "Er", "Er", "Er", "Er", "Er", "Er", "Er", "Er", "Er", "Er", "P", "Al", "Al", "P", "Er", "Er", "Er", "Er", "Er", "P", "Er", "Er", "P", "Er", "Er", "Er", "Er", "Al", "Al", "P", "Al", "P", "P", "Al", "P", "Al", "P", "P", "P", "P", "Al", "P", "Al", "P", "Al", "Al", "Al", "Al", "Al", "Al", "Al", "Al", "P", "P", "P", "P", "P", "Al", "P", "Al", "P", "Al", "P", "Al", "P", "Al", "P", "Al", "P", "Al", "P", "Al", "P", "Al", "P", "Al", "P", "Al", "P", "Al", "P", "Al", "P", "Al", "P", "Al", "P", "Al", "P", "Al", "P", "Al", "P", "Al", "P", "Al", "P", "Al", "P", "Al", "P", "Al", "P", "Al", "P", "Al", "P", "Al", "P", "Al", "P", "Al", "P", "Al", "P", "Al", "P", "Al", "P", "Al", "P", "Al", "P", "Al", "P", "Al", "P", "P", "P", "P", "P", "Al", "P", "Al", "Al", "Al", "Al", "Al", "Al", "Al", "Al", "P", "P", "P", "P", "Er", "Er", "Er", "P", "P", "P", "Er", "Er", "Er", "Er", "Er", "Er", "Er", "Er", "Al", "P", "P", "Er", "Er", "Er", "Er", "Er", "Er", "Er", "Er", "Er", "Er", "Er", "Er", "Er", "Er", "Er", "Er", "Er", "Er", "Er", "Er"], "cartesian_positions_angstrom": [[-3.354, -5.826, -19.11], [-3.867, 1.884, -17.864], [-9.882, -2.752, -18.178], [-8.11, -5.731, -18.138], [-5.424, -3.872, -17.548], [-2.895, -1.595, -17.983], [-5.022, -7.116, -17.38], [-7.204, 3.105, -17.73], [-0.808, 0.648, -16.894], [-6.231, -0.334, -17.324], [-2.104, -4.899, -16.876], [-6.298, -8.608, -15.283], [-3.479, 0.024, -15.429], [-9.872, -5.37, -15.613], [-7.6, 1.26, -15.418], [-8.212, -2.656, -15.572], [-5.26, 2.617, -14.966], [-6.883, -5.833, -14.948], [-3.655, -8.083, -14.262], [-0.725, -1.743, -14.404], [-4.177, -5.425, -15.054], [-4.029, -2.776, -14.287], [-6.068, -0.273, -13.698], [-6.692, -3.374, -13.506], [-1.791, -5.159, -13.456], [-2.79, 1.367, -12.639], [-9.727, -5.312, -12.661], [-5.466, -5.392, -12.188], [-8.9, -2.47, -12.631], [-5.895, 2.442, -11.88], [-7.683, -6.972, -11.894], [-2.185, -2.723, -11.72], [-7.802, 3.992, -11.633], [-3.938, -1.093, -11.728], [-3.807, -8.845, -11.371], [-7.627, -0.824, -11.547], [-5.894, -2.416, -11.444], [-3.251, -6.616, -11.584], [-9.788, -4.251, -9.774], [-1.838, 1.352, -9.794], [-1.939, -3.906, -9.615], [-7.79, 5.235, -9.602], [-5.742, 1.477, -9.653], [-7.795, -5.599, -9.85], [-5.816, -4.118, -9.736], [-3.874, 0.038, -9.658], [-7.735, 0.217, -9.512], [-3.699, -5.422, -9.6], [-9.683, -2.802, -7.84], [-5.792, -8.234, -7.831], [-5.812, -2.716, -7.75], [-5.76, 2.763, -7.708], [-1.963, -2.694, -7.638], [-3.887, -1.334, -7.726], [-7.736, 4.047, -7.61], [-7.768, -1.38, -7.757], [-7.701, -6.817, -7.803], [-3.857, -6.866, -7.752], [-3.872, 0.02, -5.788], [-5.796, -4.102, -5.825], [-7.728, -5.472, -5.831], [-5.808, 1.364, -5.795], [-7.732, 5.509, -5.777], [-1.948, -4.134, -5.775], [-3.872, -5.496, -5.809], [-1.937, 1.394, -5.836], [-7.744, -0.019, -5.805], [-9.656, -4.091, -5.832], [-5.804, -8.208, -3.869], [-3.869, -1.368, -3.869], [-5.804, -2.736, -3.869], [-7.738, -6.84, -3.869], [-9.673, -2.736, -3.869], [-7.738, 4.104, -3.869], [-1.935, -2.736, -3.869], [-3.869, -6.84, -3.869], [-5.804, 2.736, -3.869], [-7.738, -1.368, -3.869], [-3.869, -5.472, -1.935], [-1.935, 1.368, -1.935], [-3.869, 0.0, -1.935], [-5.804, -4.104, -1.935], [-7.738, 0.0, -1.935], [-9.673, -4.104, -1.935], [-7.738, 5.472, -1.935], [-1.935, -4.104, -1.935], [-7.738, -5.472, -1.935], [-5.804, 1.368, -1.935], [-1.935, -2.736, 0.0], [-3.869, -6.84, 0.0], [-5.804, -8.208, 0.0], [-3.869, -1.368, 0.0], [-5.804, 2.736, 0.0], [-7.738, -1.368, 0.0], [-9.673, -2.736, 0.0], [-7.738, 4.104, 0.0], [-5.804, -2.736, 0.0], [-7.738, -6.84, 0.0], [-7.738, 5.472, 1.935], [-1.935, -4.104, 1.935], [-3.869, -5.472, 1.935], [-1.935, 1.368, 1.935], [-7.738, -5.472, 1.935], [-5.804, 1.368, 1.935], [-7.738, 0.0, 1.935], [-9.673, -4.104, 1.935], [-3.869, 0.0, 1.935], [-5.804, -4.104, 1.935], [-9.673, -2.736, 3.869], [-7.738, 4.104, 3.869], [-1.935, -2.736, 3.869], [-3.869, -6.84, 3.869], [-5.804, -2.736, 3.869], [-7.738, -6.84, 3.869], [-5.804, 2.736, 3.869], [-7.738, -1.368, 3.869], [-5.804, -8.208, 3.869], [-3.869, -1.368, 3.869], [-7.705, 0.014, 5.815], [-9.615, -4.135, 5.839], [-7.711, 5.497, 5.766], [-1.887, -4.063, 5.82], [-3.871, 0.001, 5.841], [-5.792, -4.16, 5.754], [-7.707, -5.569, 5.898], [-5.792, 1.411, 5.83], [-3.807, -5.442, 5.772], [-1.918, 1.358, 5.767], [-3.735, -6.802, 7.664], [-7.667, -1.383, 7.733], [-3.863, -1.239, 7.849], [-7.595, -6.953, 7.945], [-9.571, -2.754, 7.793], [-7.74, 4.205, 7.791], [-5.706, -2.76, 7.609], [-5.548, -8.292, 7.738], [-5.757, 2.741, 7.8], [-2.018, -2.668, 7.729], [-4.122, -10.179, 9.181], [-7.559, -5.774, 10.118], [-7.96, 0.021, 9.63], [-3.854, -5.578, 9.68], [-5.992, 1.275, 9.676], [-9.682, -3.929, 9.815], [-2.068, -3.985, 9.734], [-5.802, -4.045, 9.59], [-5.269, -1.375, 10.324], [-3.366, 1.843, 10.23], [-7.844, 3.256, 10.392], [-1.26, 0.227, 11.212], [-9.23, -7.103, 11.413], [-7.548, -0.931, 11.77], [-3.931, -8.135, 11.65], [-8.231, -3.532, 12.207], [-5.116, -4.644, 12.128], [-5.97, 1.312, 12.615], [-2.905, -0.574, 13.158], [-10.852, -5.85, 13.173], [-9.685, 0.446, 12.531], [-7.219, -7.097, 13.147], [-5.601, -1.872, 13.293], [-3.456, -3.192, 14.006], [-4.422, -6.616, 13.906], [-10.258, -2.995, 15.064], [-6.4, -4.316, 15.087], [-8.538, 2.648, 15.161], [-4.39, 1.478, 15.688], [-7.428, -0.611, 15.572], [-4.286, -1.865, 16.259], [-3.06, -5.199, 15.914], [-9.248, -6.198, 16.087], [-1.03, 0.282, 16.239], [-5.795, -7.253, 16.376], [-8.008, -3.295, 17.833], [-4.884, -4.55, 18.711], [-9.038, 0.35, 18.694], [-7.881, -6.671, 19.06], [-3.394, -7.723, 18.575], [-6.49, 2.233, 18.142], [-2.831, 1.294, 18.675], [-10.85, -5.531, 19.14], [-5.787, -0.939, 19.201], [-2.135, -1.986, 18.724]]}}], "notes_on_the_results": {"notes": ["in cell 1 the two interfaces together are rich in the semiconductor's anions, as the search could choose among a face's endings and add atoms; a real contact with fewer to draw on could have another barrier", "in its cell the two crystals have mixed, so the interface isn't abrupt: the barrier there is that of the mixed layer found, and not of the contact's own crystal and face, and the interface energy includes the heat of that reaction, as far as this thin cell and short search let it go", "the search could add or remove atoms at the chemical potentials given, as if from a reservoir, and the interface energy includes what that gained; had the two crystals been their only source, with pure elements left over, the same cells would give −1.12 J/m², or less if those elements reacted in turn", "in cell 1 the thin contact has sheared, changed its structure or lost its order, as most atoms in its middle have left its crystal's sites, and the interface energy includes what that gained", "the learned potential has this contact's own cell up to 4% from r²SCAN's, so its choice of cells, and the strain energy that the interface energy rests on, are less sure"]}, "run_times": ["structure search with the learned potential PET-MAD, 2 runs (183 to 187 atoms): 763 to 1,024 s each on 16 vCPUs (AMD EPYC).", "r²SCAN relaxation in our DFT code (183 atoms): 1,537 s on 16 vCPUs (Intel Xeon).", "r²SCAN single point in our DFT code (183 atoms): 1,245 s on 16 vCPUs (Intel Xeon)."]}